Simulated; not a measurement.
{"formula": "La4Y3MgTe8", "space_group": "R-3m", "property": "electric field gradients and quadrupole couplings", "method": {"name": "r²SCAN+rVV10", "program": "dft", "known_error": "In our tests on 74 crystals, 83 quadrupole couplings of various elements lay typically 10% from the measured ones, and within 25% four times in five, though small ones can be far off."}, "notes": ["The gradients are for atoms at rest. Vzz is the tensor's principal value of largest size. A coupling is the size of eQVzz/h, for the isotope's tabulated quadrupole moment Q (Stone, IAEA, INDC(NDS)-0833, 2021). A site's number counts its element's sites in the structure's order.", "Spin–orbit coupling is left out, which can move the gradients at and beside Te. In our tests it moved some heavy elements' by next to nothing, and Bi's in Bi₂Se₃ by over half."], "caution": "Some of these results are doubtful; see the notes after them.", "values": {"sites": {"La1": {"Vzz_1e21_V_per_m2": -0.45, "asymmetry": 0.0, "Vzz_axis": "along c", "isotope": "139La", "quadrupole_coupling_size_MHz": 2.22, "highest_NQR_line_MHz": 0.475}, "La2": {"Vzz_1e21_V_per_m2": -1.04, "asymmetry": 0.51, "Vzz_axis": "at 46° to its shortest bond (to Te)", "isotope": "139La", "quadrupole_coupling_size_MHz": 5.19, "highest_NQR_line_MHz": 1.08}, "Y": {"Vzz_1e21_V_per_m2": -0.61, "asymmetry": 0.75}, "Mg": {"Vzz_1e21_V_per_m2": 0.03}, "Te1": {"Vzz_1e21_V_per_m2": 0.44, "asymmetry": 0.0}, "Te2": {"Vzz_1e21_V_per_m2": 5.64, "asymmetry": 0.09}}}, "structure": {"cell": {"a": 8.803, "c": 22.149}, "sites": [["La", "3a", 0, 0, 0], ["La", "9e", 0.5, 0, 0], ["Y", "9d", 0.5, 0, 0.5], ["Mg", "3b", 0, 0, 0.5], ["Te", "6c", 0, 0, 0.2443], ["Te", "18h", 0.1618, 0.8382, 0.5753]], "relaxed_in": "r²SCAN+rVV10", "starting_structure": "a calculated one from the Alexandria database"}, "ground_state": {"method": "r²SCAN+rVV10", "program": "dft", "energy_above_hull_meV_per_atom": 59, "magnetic_order": "none"}, "notes_on_the_results": {"notes": ["At Y, Mg, Te1 and Te2, a coarser mesh of k-points may change the gradient by up to a quarter, or by 0.04 × 10²¹ V/m² where it is small.", "At Mg the asymmetry comes out as 0.00, and 25Mg's coupling and highest NQR line as 0.14 and 0.042 MHz. Only Vzz is given as a value, and it shows only that the gradient is near zero, since in a metal so small a one may be mostly the k-mesh's noise."]}, "run_times": {"this_property": ["r²SCAN+rVV10 single point with electric field gradients, 2 runs (16 atoms): 35 s (432 k-points) and 47 s (6×6×6 k-mesh) on 16 vCPUs (Intel Xeon)."]}}